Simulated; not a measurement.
{"series": "Ions by the loss of X from CBrIX2, in the gas", "what_changes": "the ligand X", "about": "These values are gathered from the members' own records, and the series may have further members that aren't given here. A pair of members is compared in the methods that have both. The methods disagree on it if two put it in opposite orders, each by more than any stated margin, and it's otherwise too close to tell if one is within that margin. Signs are counted likewise. A percentage is null where the mean size is within the margin. Agreement between methods doesn't show that they're right.", "quantities": [{"quantity": "the threshold at 0 K of dissociative attachment, with the electron on what is lost, in eV", "methods_and_checks": ["A threshold is the least energy that an electron has to bring for the parts at rest, with no barrier or resonance calculated, and a negative one means that the step gives out energy. Single points in PySCF, in a triple-zeta basis with diffuse functions (quadruple zeta for CCSD(T)), on ωB97X-D3(BJ) structures, with a shared spin–orbit shift and, unless the value is vertical, zero-point energy. A member may never have been made. Each ion has the lowest form that any start reached. Other isomers weren't searched for, and may lie lower. Thresholds of attachment aren't checked against measurements."], "members": [{"member": "e⁻ + CH2BrI → CHBrI + H⁻ (X = H)", "ωB97M-V": 3.35, "PBE0-D3(BJ)": 3.36, "r²SCAN-D4": 3.19, "B2GP-PLYP-D3(BJ)": 3.52, "CCSD(T)": 3.38}, {"member": "e⁻ + CF2BrI → CFBrI + F⁻ (X = F)", "ωB97M-V": 1.5, "PBE0-D3(BJ)": 1.41, "r²SCAN-D4": 1.36, "B2GP-PLYP-D3(BJ)": 1.32, "CCSD(T)": 1.41}, {"member": "e⁻ + CCl2BrI → CClBrI + Cl⁻ (X = Cl)", "ωB97M-V": -0.68, "PBE0-D3(BJ)": -0.76, "r²SCAN-D4": -0.89, "B2GP-PLYP-D3(BJ)": -0.7, "CCSD(T)": -0.67}], "agreement": {"margin": 0.05, "all methods": {"on_each_member's_sign": {"agree": 3, "disagree": 0}, "on_each_pair's_order": {"agree": 3, "disagree": 0}}, "PBE0-D3(BJ) against ωB97M-V": {"on_each_member's_sign": {"agree": 3, "disagree": 0}, "on_each_pair's_order": {"agree": 3, "disagree": 0}, "mean_difference": -0.0533, "mean_absolute_difference_as_percent_of_the_mean_size": 3.3, "mean_absolute_difference_in_changes_between_members_as_percent_of_their_mean_size": 2.5}, "r²SCAN-D4 against ωB97M-V": {"on_each_member's_sign": {"agree": 3, "disagree": 0}, "on_each_pair's_order": {"agree": 3, "disagree": 0}, "mean_difference": -0.17, "mean_absolute_difference_as_percent_of_the_mean_size": 9.2, "mean_absolute_difference_in_changes_between_members_as_percent_of_their_mean_size": 1.7}, "B2GP-PLYP-D3(BJ) against ωB97M-V": {"on_each_member's_sign": {"agree": 3, "disagree": 0}, "on_each_pair's_order": {"agree": 3, "disagree": 0}, "mean_difference": -0.01, "mean_absolute_difference_as_percent_of_the_mean_size": 6.7, "mean_absolute_difference_in_changes_between_members_as_percent_of_their_mean_size": 8.7}, "CCSD(T) against ωB97M-V": {"on_each_member's_sign": {"agree": 3, "disagree": 0}, "on_each_pair's_order": {"agree": 3, "disagree": 0}, "mean_difference": -0.0167, "mean_absolute_difference_as_percent_of_the_mean_size": 2.4, "mean_absolute_difference_in_changes_between_members_as_percent_of_their_mean_size": 3.0}}}, {"quantity": "the threshold at 0 K of dissociative ionisation, in eV", "methods_and_checks": ["A threshold is the least energy that an electron has to bring for the parts at rest, with no barrier or resonance calculated, and a negative one means that the step gives out energy. Single points in PySCF, in a triple-zeta basis with diffuse functions (quadruple zeta for CCSD(T)), on ωB97X-D3(BJ) structures, with a shared spin–orbit shift and, unless the value is vertical, zero-point energy. A member may never have been made. Each ion has the lowest form that any start reached. Other isomers weren't searched for, and may lie lower. The check that follows covers only the members that are marked as within it. On 16 measured thresholds of dissociative ionisation (of halomethanes, three hydrides and three carbonyls), ωB97M-V is off by a mean of 0.25 eV (2.1%), which passes the limit of 3% that was set beforehand, as do its trends."], "members": [{"member": "e⁻ + CH2BrI → CHBrI⁺ + H + 2 e⁻ (X = H)", "note": "It's within the check.", "ωB97M-V": 12.04, "PBE0-D3(BJ)": 11.9, "r²SCAN-D4": 11.82, "B2GP-PLYP-D3(BJ)": 11.87, "CCSD(T)": 12.0}, {"member": "e⁻ + CF2BrI → CFBrI⁺ + F + 2 e⁻ (X = F)", "note": "It's within the check.", "ωB97M-V": 12.62, "PBE0-D3(BJ)": 12.49, "r²SCAN-D4": 12.49, "B2GP-PLYP-D3(BJ)": 12.44, "CCSD(T)": 12.57}, {"member": "e⁻ + CCl2BrI → CClBrI⁺ + Cl + 2 e⁻ (X = Cl)", "note": "It's within the check.", "ωB97M-V": 10.64, "PBE0-D3(BJ)": 10.52, "r²SCAN-D4": 10.4, "B2GP-PLYP-D3(BJ)": 10.47, "CCSD(T)": 10.6}], "agreement": {"margin": 0.05, "all methods": {"on_each_member's_sign": {"agree": 3, "disagree": 0}, "on_each_pair's_order": {"agree": 3, "disagree": 0}}, "PBE0-D3(BJ) against ωB97M-V": {"on_each_member's_sign": {"agree": 3, "disagree": 0}, "on_each_pair's_order": {"agree": 3, "disagree": 0}, "mean_difference": -0.13, "mean_absolute_difference_as_percent_of_the_mean_size": 1.1, "mean_absolute_difference_in_changes_between_members_as_percent_of_their_mean_size": 1.0}, "r²SCAN-D4 against ωB97M-V": {"on_each_member's_sign": {"agree": 3, "disagree": 0}, "on_each_pair's_order": {"agree": 3, "disagree": 0}, "mean_difference": -0.197, "mean_absolute_difference_as_percent_of_the_mean_size": 1.7, "mean_absolute_difference_in_changes_between_members_as_percent_of_their_mean_size": 5.6}, "B2GP-PLYP-D3(BJ) against ωB97M-V": {"on_each_member's_sign": {"agree": 3, "disagree": 0}, "on_each_pair's_order": {"agree": 3, "disagree": 0}, "mean_difference": -0.173, "mean_absolute_difference_as_percent_of_the_mean_size": 1.5, "mean_absolute_difference_in_changes_between_members_as_percent_of_their_mean_size": 0.5}, "CCSD(T) against ωB97M-V": {"on_each_member's_sign": {"agree": 3, "disagree": 0}, "on_each_pair's_order": {"agree": 3, "disagree": 0}, "mean_difference": -0.0433, "mean_absolute_difference_as_percent_of_the_mean_size": 0.4, "mean_absolute_difference_in_changes_between_members_as_percent_of_their_mean_size": 0.5}}}, {"quantity": "the threshold at 0 K of dissociative attachment, with the electron on what remains, in eV", "methods_and_checks": ["A threshold is the least energy that an electron has to bring for the parts at rest, with no barrier or resonance calculated, and a negative one means that the step gives out energy. Single points in PySCF, in a triple-zeta basis with diffuse functions (quadruple zeta for CCSD(T)), on ωB97X-D3(BJ) structures, with a shared spin–orbit shift and, unless the value is vertical, zero-point energy. A member may never have been made. Each ion has the lowest form that any start reached. Other isomers weren't searched for, and may lie lower. Thresholds of attachment aren't checked against measurements."], "members": [{"member": "e⁻ + CH2BrI → CHBrI⁻ + H (X = H)", "ωB97M-V": 2.32, "PBE0-D3(BJ)": 2.28, "r²SCAN-D4": 2.19, "B2GP-PLYP-D3(BJ)": 2.3, "CCSD(T)": 2.26}, {"member": "e⁻ + CF2BrI → CFBrI⁻ + F (X = F)", "ωB97M-V": 2.43, "PBE0-D3(BJ)": 2.36, "r²SCAN-D4": 2.26, "B2GP-PLYP-D3(BJ)": 2.33, "CCSD(T)": 2.31}, {"member": "e⁻ + CCl2BrI → CClBrI⁻ + Cl (X = Cl)", "ωB97M-V": 0.67, "PBE0-D3(BJ)": 0.64, "r²SCAN-D4": 0.46, "B2GP-PLYP-D3(BJ)": 0.6, "CCSD(T)": 0.53}], "agreement": {"margin": 0.05, "all methods": {"on_each_member's_sign": {"agree": 3, "disagree": 0}, "on_each_pair's_order": {"agree": 2, "disagree": 0, "too_close_to_tell": 1}}, "PBE0-D3(BJ) against ωB97M-V": {"on_each_member's_sign": {"agree": 3, "disagree": 0}, "on_each_pair's_order": {"agree": 3, "disagree": 0}, "mean_difference": -0.0467, "mean_absolute_difference_as_percent_of_the_mean_size": 2.6, "mean_absolute_difference_in_changes_between_members_as_percent_of_their_mean_size": 2.3}, "r²SCAN-D4 against ωB97M-V": {"on_each_member's_sign": {"agree": 3, "disagree": 0}, "on_each_pair's_order": {"agree": 3, "disagree": 0}, "mean_difference": -0.17, "mean_absolute_difference_as_percent_of_the_mean_size": 9.4, "mean_absolute_difference_in_changes_between_members_as_percent_of_their_mean_size": 4.5}, "B2GP-PLYP-D3(BJ) against ωB97M-V": {"on_each_member's_sign": {"agree": 3, "disagree": 0}, "on_each_pair's_order": {"agree": 2, "disagree": 0, "too_close_to_tell": 1}, "mean_difference": -0.0633, "mean_absolute_difference_as_percent_of_the_mean_size": 3.5, "mean_absolute_difference_in_changes_between_members_as_percent_of_their_mean_size": 4.5}, "CCSD(T) against ωB97M-V": {"on_each_member's_sign": {"agree": 3, "disagree": 0}, "on_each_pair's_order": {"agree": 2, "disagree": 0, "too_close_to_tell": 1}, "mean_difference": -0.107, "mean_absolute_difference_as_percent_of_the_mean_size": 5.9, "mean_absolute_difference_in_changes_between_members_as_percent_of_their_mean_size": 4.5}}}]}